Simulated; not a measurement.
{"formula": "K4CuZn3F12", "space_group": "I4/mmm", "property": "electric field gradients and quadrupole couplings", "method": {"name": "r²SCAN+U (U = 3 eV on Cu)", "program": "dft", "known_error": "In our tests on 74 crystals, none a known magnet or with a U, 83 quadrupole couplings lay typically 10% from the measured ones, but small ones can be far off, and in four salts with nearly degenerate d orbitals Fe's Mössbauer splittings were mostly 1.6 to 3 times too large."}, "notes": ["The gradients are for atoms at rest. Vzz is the tensor's principal value of largest size. A coupling is the size of eQVzz/h, for the isotope's tabulated quadrupole moment Q (Stone, IAEA, INDC(NDS)-0833, 2021). A site's number counts its element's sites in the structure's order.", "The gradients are those of the magnetic state, whose order, uneven filling of the orbitals or slight distortion can give a site a gradient or an asymmetry that the structure's symmetry forbids. Where it makes a site's atoms differ, the largest is given. An NQR line leaves out the hyperfine field of that order, which would split it.", "The remaining notes are on the crystal's structure and ground state.", "In our tests on five chlorides and bromides, the gap in r²SCAN with a U was up to 1.5 eV too narrow. We have tested no fluoride, whose gap may be several eV too narrow.", "r²SCAN+U can choose the wrong magnetic order, or give one to a crystal that really has none.", "With a U, an order of the d orbitals can distort a crystal far more than it really does."], "caution": "The crystal's structure or ground state is in some doubt; see the notes after the results.", "structure": {"cell": {"a": 8.136, "c": 7.995}, "sites": [["K", "8f", 0.25, 0.25, 0.25], ["Cu", "2a", 0, 0, 0], ["Zn", "2b", 0, 0, 0.5], ["Zn", "4c", 0, 0.5, 0], ["F", "4d", 0, 0.5, 0.25], ["F", "4e", 0, 0, 0.2392], ["F", "8i", 0.2547, 0, 0], ["F", "8j", 0.2539, 0.5, 0]], "relaxed_in": "r²SCAN+U (U = 3 eV on Cu)", "starting_structure": "a calculated one from the Alexandria database"}, "values": {"sites": {"K": {"Vzz_1e21_V_per_m2": 0.194, "asymmetry": 0.78, "isotope": "39K", "quadrupole_coupling_size_MHz": 0.283, "highest_NQR_line_MHz": 0.156}, "Cu": {"Vzz_1e21_V_per_m2": 30.3, "asymmetry": 0.0, "Vzz_axis": "along c (towards a neighbouring F)", "isotope": "63Cu", "quadrupole_coupling_size_MHz": 161, "highest_NQR_line_MHz": 80.7}, "Zn1": {"Vzz_1e21_V_per_m2": 3.76, "asymmetry": 0.0, "isotope": "67Zn", "quadrupole_coupling_size_MHz": 11.1, "highest_NQR_line_MHz": 3.33}, "Zn2": {"Vzz_1e21_V_per_m2": 2.42, "asymmetry": 0.29, "isotope": "67Zn", "quadrupole_coupling_size_MHz": 7.13, "highest_NQR_line_MHz": 2.11}, "F1": {"Vzz_1e21_V_per_m2": 9.53, "asymmetry": 0.0}, "F2": {"Vzz_1e21_V_per_m2": 11.7, "asymmetry": 0.0}, "F3": {"Vzz_1e21_V_per_m2": 9.17, "asymmetry": 0.04}, "F4": {"Vzz_1e21_V_per_m2": 9.29, "asymmetry": 0.03}}}, "ground_state": {"method": "r²SCAN+U", "program": "dft", "energy_above_hull_meV_per_atom": 6, "magnetic_order": "ferromagnetic", "kind_of_order_is_decided_in_this_method": false}, "notes_on_the_results": {"notes": ["By Löwdin's projections, Cu's d orbitals hold 9.15 electrons, and dxy + dx²−y² − (dxz + dyz)/2 − dz² is +0.81, with z along the axis of Vzz. These counts move charge from anions to cations, so they compare only between sites with like neighbours, and to about 0.03 electron. A positive imbalance makes Vzz more positive, but uneven p orbitals, which aren't counted, often outweigh it.", "The remaining notes are on the crystal's structure and ground state.", "The crystal's relaxation began in space group Im-3m with 20 atoms in the primitive cell, and didn't keep that symmetry.", "The magnetic order is undecided, since the lowest states are too close to rank with confidence. The spins lie 7.0 Å or more apart and hardly couple, so they would be paramagnetic at all but the lowest temperatures.", "The gap depends on the order: in r²SCAN+U and on the same k-points, another state, with opposed spins and no net moment, has a gap that is 0.11 eV wider.", "The electrons with a U may settle in several states, and this is the lowest that a search found in this cell."]}, "run_times": {"this_property": ["r²SCAN+U single point with electric field gradients (20 atoms, 6×6×6 k-mesh, spin-polarised): 35 s on 16 vCPUs (Intel Xeon).", "r²SCAN+U single point (20 atoms, 6×6×6 k-mesh, spin-polarised): 36 s on 16 vCPUs (Intel Xeon).", "Together these used 19 vCPU-minutes."]}}